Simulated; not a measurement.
{"fragment": "MoO2I2", "formula": "MoO2I2", "covered_by": "C2H5*, 4 in the cell, or 3.6 a nm²", "face": "Mo(110)", "about": "Part of a network of reactions for the thermal atomic layer deposition of Mo on itself. The slab was cut from the crystal at rev-vdW-DF2's lattice (a = 3.149 Å), and is 6.7 Å thick, with its lowest 50% of atoms held. In rev-vdW-DF2's tests of this slab with Cl, CO and an adatom, a finer k-mesh than the energies' moved an energy of adsorption by up to 0.03 eV (1.5%), a wider cell (where the site was the same) by 0.02 eV (0.8%), and more held layers by 0.02 eV (0.9%), where the percentages are of those energies' mean size. ", "method": "Plane-wave PAW DFT in our DFT code. rev-vdW-DF2 made the structures and vibrations, from starts that learned potentials proposed, and r²SCAN+rVV10, optB88-vdW and RPBE are single points on those structures. optB88-vdW is close kin to rev-vdW-DF2, so their agreement shows little. RPBE has no dispersion, so it binds large fragments too weakly, to the slab and to each other. A star marks what is adsorbed. Energies are electronic, with no zero-point energy unless they say so. PET-MAD ran with D3 dispersion. The slab is Mo64, with its lowest 32 atoms held, in a cell of 1.12 nm² by 25 Å, with a dipole correction. Its k-mesh is 2×2 shifted for structures and 3×3 for energies, which are extrapolated from a Gaussian smearing of 0.2 eV. Each energy had a search for lower electronic states. rev-vdW-DF2's also tested for a magnet, and the other methods have spin only where it found one. In a bond or a structure the slab's atoms are marked (s) and the layer's (l), and z is from the slab's highest atom under the layer alone. Atoms count as bonded within 1.22 times the sum of their covalent radii plus 0.1 Å, and hollows of different stacking aren't told apart. Wavenumbers are with the slab held still, so by the reduced mass the stretch of a bond to one of its atoms is too low, by up to about half where that atom is much the lighter. The layer is held still too, so the stretch of a heavy atom's bond to one of its light atoms can be several times too low. The layer's copies are spectators, and whatever the equation names is added to them. Every structure has that same count, which stay whole on the slab but are arranged anew, and its energy is taken against the layer alone, as its own search arranged it, which needn't be the lowest way. What is added can squeeze the spectators into the rest of a small cell, which can cost more than on a wide face at this coverage. Only a metal atom that is added, bare or in a complex, may bond to spectators, and not if one of its ligands is their like. Any other bond to one counts as another species, and so as another step. Whether such a layer would form, or last at a process's temperature, isn't tested here.", "the_layer_alone_in_rev-vdW-DF2": {"copies_by_their_bonds": {"C to 1 Mo; C to 3 Mo; H to 1 Mo (×3)": 4}}, "known_errors": ["Against 9 binding energies of H, O and small molecules on Ru, Rh and Ir, derived from measurements, the mean absolute error was 0.33 eV (29% of the mean size) in rev-vdW-DF2, 0.49 (43%) in r²SCAN+rVV10, 0.33 (29%) in optB88-vdW and 0.29 (25%) in RPBE. In rev-vdW-DF2, all of them were too strong. RPBE's error is mostly that of NH₃ and two alkanes, which it binds too weakly or not at all. In rev-vdW-DF2, 7 differences between them of over 0.2 eV (0.61 on average) were 25% off, and 100% had the right sign. So rev-vdW-DF2 missed our pass mark (0.2 eV and 25%, with differences under 50% off and 85% right in sign). Trends between faces are barely tested. No measured case had a halogen, a precursor or a large ligand, or was on Mo or a compound.", "In all 26 whole reactions that were checked against tabulated enthalpies (of metal halides, carbonyls and RuO₄), all four methods put the way from the gaseous precursor to the film too far uphill, by a mean 1.6 to 1.9 eV a molecule (47% to 57% of the mean size). Their spread doesn't show this error, and how it's shared among the steps is unknown.", "That check is of clean faces. Among spectators only two values were checked, water's binding among O on Ru and CO's barrier to burning among O on Rh (with 0.44 of a layer, against the measured 0.5), and the mean absolute error was 0.18 eV (20% of the mean size) in rev-vdW-DF2, 0.33 (37%) in r²SCAN+rVV10, 0.18 (21%) in optB88-vdW and 0.27 (30%) in RPBE. These are too few for a pass.", "A lower arrangement may exist. A fragment that is no step's reactant has seldom had such a start.", "Of 161 random states and tops on covered faces, a search twice as long from another seed found one lower by over 0.1 eV for 29 (18%), by 1.12 eV at most, and only a higher one for 25. It found one for 1 of the 2 that had none.", "In 14 random cases with no spin in the narrower cells, VASP's r²SCAN+rVV10 gave the saddles' heights over their two ends within 0.008 eV of this program's on average (1.0% of their mean size), and 0.04 eV at worst."], "search": "The learned potential PET-MAD relaxed 56 starts, and then 32 changes to the lowest. The starts brought the free molecule down onto the layer or into a hole in it, or took its poses from the clean face, so a lower form may lie behind a barrier. Some were set aside, as it broke up (4 starts). Another learned potential relaxed the lowest again. DFT relaxed 5 of the proposed structures.", "reaction": "MoO2I2(g) → MoO2I2*", "its_energy_eV": {"covered": {"rev-vdW-DF2": -5.11, "r²SCAN+rVV10": -5.69, "optB88-vdW": -5.26, "RPBE": -2.54, "range": "3.15 eV, 68% of their mean size (0.58 eV without RPBE)", "signs": "agree"}, "clean": {"rev-vdW-DF2": -6.28, "r²SCAN+rVV10": -7.0, "optB88-vdW": -6.14, "RPBE": -4.01}}, "rise_from_the_clean_face_eV": {"rev-vdW-DF2": 1.17, "r²SCAN+rVV10": 1.32, "optB88-vdW": 0.88, "RPBE": 1.47, "range": "0.59 eV, 49% of their mean size (0.44 eV without RPBE)", "signs": "agree"}, "entrance": "PET-MAD pressed the molecule through the layer onto the slab and lifted it off in several ways, and DFT relaxed only the highest point of the lowest one or two, with the height of its centre held and springs that keep its bonds from stretching far, which can raise it. A point whose layer then moved by over 0.8 Å is passed over, so the easiest way in may be lower. It lay 5.5 Å from the slab, and at -0.66 eV against the free molecule in rev-vdW-DF2. So no clear barrier over the gas was seen, but the potential may hide one further in.", "in_rev-vdW-DF2": {"bonded": "Mo to 4 Mo; I to 1 Mo; I to 2 Mo; O to 3 Mo (×2)", "bonded_on_the_clean_face": "Mo to 4 Mo; I to 4 Mo (×2); O to 3 Mo (×2)", "bonds_to_the_slab_Å": {"Mo1–Mo(s)": [2.48, 2.58, 2.76, 3.08], "I2–Mo(s)": [2.99], "I3–Mo(s)": [2.93, 3.15], "O4–Mo(s)": [2.07, 2.11, 2.47], "O5–Mo(s)": [2.05, 2.14, 2.17]}, "own_bonds_Å": {"Mo1–I2": 2.78, "Mo1–I3": 2.83, "Mo1–O4": 2.05, "Mo1–O5": 2.12}, "bader_charge_e": -2.27, "bader_charges_e": {"Mo1": 0.79, "I2": -0.42, "I3": -0.43, "O4": -1.1, "O5": -1.1}, "work_function_eV": {"the_layer_alone": 3.19, "with_it": 3.87}, "wavenumbers_cm-1": "36 50 55 82 86 92 164 193 225 301 325 380 432 507 521", "to_the_nearest_spectators_Å": ["I2–H(l) 2.72", "I3–H(l) 3.04", "I3–H(l) 3.08"], "structure_Å": "Mo1 0.00 0.00 1.81; I2 2.43 -0.74 2.93; I3 -0.04 2.71 2.64; O4 -2.00 -0.13 1.37; O5 0.14 -2.05 1.27; Mo(s) 0.80 1.38 -0.09; Mo(s) 1.74 -1.24 0.06; Mo(s) -2.03 1.40 -0.03; Mo(s) -1.07 -1.24 -0.17; Mo(s) -0.11 3.86 -0.06; Mo(s) -3.75 -1.19 -0.01; Mo(s) -0.15 -3.79 0.05; H(l) 4.97 -0.82 1.95; H(l) 1.14 5.48 3.02; H(l) -2.48 4.42 1.84"}, "doubts": ["Some of these results are doubtful; see the notes after them."], "notes_on_the_results": {"doubts": ["On PET-MAD 109 of 112 starts of MoO2I2* on the clean face broke up, so it may split as it lands. Its state is only the lowest that stayed whole."]}, "run_times": ["a search for a fragment's layers with the learned potential PET-MAD (141 atoms): 2,968 s on 16 vCPUs (AMD EPYC).", "anneals by molecular dynamics, and relaxations with a learned potential, and not DFT (92 atoms): 131 s on one shared H100.", "relaxations with a learned potential, and not DFT, 2 runs (92 to 97 atoms): 2 s each on one shared H100.", "rev-vdW-DF2 relaxation of a slab in our DFT code, 9 runs (92 to 97 atoms): 65 to 642 s each on 16 vCPUs (AMD EPYC, Intel Xeon).", "rev-vdW-DF2 single point on a slab in our DFT code, with a search for lower electronic states, 7 runs (92 to 97 atoms): 41 to 565 s each on 16 vCPUs (AMD EPYC, Intel Xeon).", "a search for a fragment's poses with the learned potential PET-MAD (69 atoms): 658 s on 16 vCPUs (AMD EPYC).", "a search for a fragment's poses among spectators with the learned potential PET-MAD (97 atoms): 854 s on 16 vCPUs (AMD EPYC).", "r²SCAN+rVV10 single point on a slab in our DFT code, with a search for lower electronic states, 4 runs (92 to 97 atoms): 171 to 746 s each on 16 vCPUs (AMD EPYC, Intel Xeon).", "optB88-vdW single point on a slab in our DFT code, with a search for lower electronic states, 4 runs (92 to 97 atoms): 62 to 488 s each on 16 vCPUs (AMD EPYC, Intel Xeon).", "RPBE single point on a slab in our DFT code, with a search for lower electronic states, 4 runs (92 to 97 atoms): 38 to 381 s each on 16 vCPUs (AMD EPYC, Intel Xeon).", "rev-vdW-DF2 force constants of an adsorbate by finite differences in our DFT code (97 atoms): 981 s on 16 vCPUs (Intel Xeon).", "rev-vdW-DF2 relaxation with a molecule's height held in our DFT code, with the learned potential PET-MAD choosing the steps, 2 runs (97 atoms): 416 to 1,003 s each on 16 vCPUs (AMD EPYC, Intel Xeon)."]}